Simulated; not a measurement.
{"formula": "TiC2N6H12F6", "space_group": "C2/m", "property": "lattice thermal conductivity", "of": {"temperature_K": 300}, "method": {"name": "the phonons' Boltzmann equation with three-phonon, four-phonon and isotope scattering, and wave-like tunnelling between branches, on forces from r²SCAN+rVV10", "program": "The DFT code, phono3py 4.13 and FourPhonon 1.3, with our own scripts for the force constants", "known_error": "In our tests near 300 K, some in PBEsol, crystals that were too anharmonic for this method or had imaginary modes came out at 0.3 to 4 times the measured value."}, "notes": ["The crystal is taken as perfectly ordered, and any mixing of its elements on one kind of site, as in a solid solution, would usually lower the conductivity, and greatly if their masses differ widely.", "An element's sites are numbered in the order in which the structure lists them.", "Wavevectors q are in the reciprocal axes of the conventional cell.", "The remaining notes are on the crystal's structure and ground state.", "In a crystal of molecules, the gap in r²SCAN+rVV10 was typically 35 to 45% narrower than by G₀W₀ in our tests."], "caution": "Some of these results are doubtful; see the notes after them.", "values": {"conductivity_W_per_m_K": null}, "structure": {"cell": {"a": 12.844, "b": 7.343, "c": 5.889, "beta": 114.96}, "sites": [["Ti", "2a", 0, 0, 0], ["C", "4i", 0.2736, 0, 0.7251], ["N", "4i", 0.3775, 0, 0.7266], ["N", "8j", 0.2211, 0.157, 0.7208], ["H", "8j", 0.0796, 0.3816, 0.2591], ["H", "8j", 0.1438, 0.1587, 0.7284], ["H", "8j", 0.2363, 0.2235, 0.2577], ["F", "4i", 0.1601, 0, 0.175], ["F", "8j", 0.0126, 0.1808, 0.7887]], "relaxed_in": "r²SCAN+rVV10", "starting_structure": "a calculated one from the Materials Project"}, "ground_state": {"method": "r²SCAN+rVV10", "program": "dft", "energy_above_hull_meV_per_atom": 2, "magnetic_order": "none"}, "notes_on_the_results": {"notes": ["The conductivity isn't settled, since the calculation gives its phonons a mean width of 37.1% of their frequencies, counting none as over 100%, which is too wide for the method, whose limit is 8%. That width may be the method's error, since the crystal has stiff bonds, with phonons up to 3597 cm⁻¹, and where such bonds swing, as in a molecular ion, this method can overstate four-phonon scattering. Without four-phonon scattering, whose calculated rates are unsure once they are so high, the mean width would be 5.3%. The fitted force constants give no imaginary phonon.", "Much of the heat would pass by tunnelling between modes, which this method overestimates in a crystal of weakly bound layers, chains or molecules. The solution itself came to 1.60 W/(m K), as a mean over directions. That and the figures below may be far off, and count as no values. In our tests, crystals that were too anharmonic mostly came out at 0.4 to 0.9 times their measured conductivities, but CuI at 4 times. The force constants were fitted to the forces in 70 randomly displaced supercells, with Born charges found by perturbation theory with r²SCAN.", "By direction, the solution came to 2.11 W/(m K) along a, 2.11 along b and 0.80 along c, and its principal values are 0.57, 2.11 and 2.11. The lowest lies 2° from the normal to a and b. The lowest isn't settled, since much of it is tunnelling between modes, which this method overestimates across weakly bound layers or chains. The middle principal value, 2.11, may be too high, since 87% of it is tunnelling between modes, which this method overestimates across weakly bound chains or molecules.", "The heat capacity is 2.18 MJ/(m³ K). In displacements as large as classical thermal motion's, the cubic forces are 15% of the harmonic ones. The strongest bonds set that figure, which says little of a loosely held atom. Over all the modes, most of which carry little heat, the phonons' widths are on average 37.1% of their frequencies, and would be 5.3% without four-phonon scattering. Four-phonon collisions make 51% of the scattering of those that carry the heat.", "Half of the heat is carried by phonons below 46 cm⁻¹, and nine tenths below 181, in a spectrum that reaches 3597 and whose widest gap runs from 1719 to 3417. Half is carried by free paths of over 3.3 nm, in modes that hold 0.81% of the heat capacity. Half is carried by phonons that are faster than 1.9 km/s, and half by those that live longer than 1.5 ps. These medians follow whichever modes still carry the heat, so more scattering can raise them.", "By frequency, in steps of 25 cm⁻¹ from zero, the shares of the heat are 20, 44, 13, 4, 1, 2, 4, 3 and 3%, with 5% above 225. By branch, counted from the lowest at each wavevector, the first 6 carry 21, 26, 23, 8, 2 and 1%, and the other 75 together 19%.", "These are the 8 modes with the largest shares of the heat on this mesh of 210 wavevectors, each with its number of equivalent wavevectors, its frequency, speed and lifetime, and their joint share: branch 3 at q = (1/3, 0, 0), ×2, 48 cm⁻¹, 4.9 km/s, 2.2 ps, 5.4%; branch 2 at q = (1/3, 1/5, 0), ×4, 26 cm⁻¹, 2.4 km/s, 4.9 ps, 4.8%; branch 3 at q = (1/3, 0, −1/7), ×2, 46 cm⁻¹, 4.7 km/s, 1.7 ps, 3.8%; branch 3 at q = (0, 1/5, 1/7), ×4, 47 cm⁻¹, 3.7 km/s, 1.6 ps, 3.8%; branch 3 at q = (0, 1/5, 0), ×2, 42 cm⁻¹, 4.0 km/s, 1.9 ps, 3.3%; branch 2 at q = (1/3, 0, 0), ×2, 23 cm⁻¹, 2.3 km/s, 5.7 ps, 3.0%; branch 1 at q = (0, 0, 1/7), ×2, 8 cm⁻¹, 1.9 km/s, 8.8 ps, 3.0%; branch 3 at q = (0, 0, 1/7), ×2, 27 cm⁻¹, 3.1 km/s, 3.0 ps, 2.8%. The modes nearest Γ also stand for the longer waves that the mesh misses, so their shares, and those of the lowest frequencies, depend on the mesh. The four-phonon rates are sampled at random, so the lifetime and share of a mode that is scattered mostly that way can be far off.", "It would be 30% higher without four-phonon scattering, the same with one isotope of each element, and the same by relaxation times, which treat every collision as resisting the flow. Tunnelling between modes gives 82% of it, or 1.3 W/(m K), which is left out of the shares of the heat above. Our own correction for the longest sound waves, which phono3py's mesh samples poorly, gives 3% of the conductivity. In grains of 100 nm, whose walls scatter every phonon, it is 1.58 W/(m K), or 99% as much. That includes 1.3 W/(m K) of tunnelling, which was calculated again with the walls' scattering added to the modes' widths. Of the heat in those grains, tunnelling aside, half is carried below 46 cm⁻¹ and nine tenths below 187, and the lowest three branches carry 68%. Tunnelling isn't calculated again for the mean values without four-phonon scattering and with one isotope of each element, but is held at 1.3 W/(m K).", "By the fitted force constants, the lowest optical mode at Γ is 50 cm⁻¹, with 82% of its kinetic energy on F (77% on F2) and 13% on N; and the lowest mode of the waves that double the cell, at q = (1/2, 1/2, 0), is 30 cm⁻¹, with 43% of its kinetic energy on F (29% on F2 and 14% on F1), 27% on N (20% on N2) and 19% on Ti. Under 40 cm⁻¹ the fit can be off by tens of cm⁻¹, and can hide a weak instability. A mode can be low because its atoms are heavy, so these shares needn't show which atom is held most loosely.", "At 300 K its phonons are strongly damped. Heat then also shifts their frequencies, which is left out, and can change the value by a third or more. The widths and the four-phonon share may be too high, and the conductivity too low, since the crystal has stiff bonds, with phonons up to 3597 cm⁻¹, and where such bonds swing, as in a molecular ion, this method can overstate four-phonon scattering. Hydrogen's zero-point motion is large, and its effect on the force constants is left out. In our test, r²SCAN gave LiH 1.5 times its measured conductivity, and NaH 3 times a pressed pellet's.", "A separate calculation of its harmonic spectrum, by frozen waves, found no imaginary mode at its own wavevectors.", "The remaining notes are on the crystal's structure and ground state.", "The crystal's relaxation began in space group Cm with 27 atoms in the primitive cell, and ended within 0.03 Å of the higher symmetry of space group C2/m."]}, "run_times": {"this_property": ["Drawing of randomly displaced supercells: 4 s on 4 vCPUs (AMD EPYC).", "r²SCAN+rVV10 single point, 74 runs: from 5 s (81 atoms, 3 k-points) to 29 s (135 atoms, 6 k-points) on 16 vCPUs (Intel Xeon), summing to 17 min.", "r²SCAN DFPT permittivity and Born charges with their ground state (27 atoms, 36 k-points, further k-points of its own for the field's response): 27 s on 16 vCPUs (Intel Xeon).", "phono3py and FourPhonon, phonon Boltzmann transport with three-phonon scattering and randomly sampled four-phonon processes, after a fit of force constants to given forces (27 atoms, 210 three-phonon q-points): 6.4 min on 16 vCPUs (AMD EPYC).", "Together these used 6.4 vCPU-hours."]}}